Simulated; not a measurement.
{"formula": "TaO2I", "space_group": "Cmcm", "property": "one free layer's structure and bands, and the energy to peel it off the crystal", "method": {"name": "r²SCAN+rVV10, with HSE06 for the gap that is marked so", "program": "dft", "known_error": "In our tests its exfoliation energies lay within the wide scatter of measurements for three crystals and 35% under the one measurement for a fourth, the gaps of 11 monolayers were on average a fifth narrower than tunnelling spectra give on a substrate (which itself narrows them), and the ionisation energies of three dichalcogenides were within 0.15 eV of the usual values on a substrate, so that with the narrow gaps their affinities came out 0.4 to 0.6 eV too large, while wide-gap BN's ionisation energy was 1.5 eV too small. Those tests were all without HSE06."}, "notes": ["X lies along the layer's a, and Y along its b.", "The layer's other figures leave out spin–orbit coupling.", "The shortest contact between the crystal's layers is I–I.", "The layer was relaxed with about 14 Å of vacuum between its images, keeping its symmetry, and wasn't tested for distortions or unstable vibrations. Its cell is converged to about 0.3% by its stress, with any steps made between relaxations in fixed cells.", "The space group and the ground state are the bulk crystal's, as are the sizes of the errors in the later notes, though their warnings about the method hold for the layer too."], "caution": "Some of these results are doubtful; see the notes after them.", "values": {"exfoliation_energy_meV_per_Å2": 17.3, "exfoliation_energy_meV_per_atom": 31, "layer_band_gap_eV": 0.97, "layer_gap_is_direct": false, "layer_least_direct_gap_eV": 1.39, "layer_valence_top_at": "a point 0.8 of the way from Γ to X", "layer_conduction_bottom_at": "Γ", "layer_band_gap_hse06_eV": 1.55, "layer_band_gap_with_spin_orbit_eV": 0.97, "layer_ionisation_energy_eV": 5.79, "layer_electron_affinity_eV": 4.83, "layer_magnetic_order": "none", "layer_thickness_between_outermost_nuclei_Å": 7.32, "layer_strain_when_freed_percent": 0.0, "layer_spacing_in_the_crystal_Å": 10.5, "shortest_contact_between_layers_Å": 4.17}, "structure": {"free_layer": {"layer_group_in_its_standard_setting": "pmma", "cell": {"a": 3.777, "b": 3.841, "gamma": 90.0}, "columns": ["element", "x", "y", "height_Å"], "atoms": [["Ta", 0.75, 0.0, -1.391], ["Ta", 0.25, 0.0, 1.391], ["O", 0.75, 0.5, -1.534], ["O", 0.25, 0.0, -0.661], ["O", 0.75, 0.0, 0.661], ["O", 0.25, 0.5, 1.534], ["I", 0.25, 0.0, -3.662], ["I", 0.75, 0.0, 3.662]], "relaxed_in": "r²SCAN+rVV10"}, "bulk_crystal": {"cell": {"a": 3.841, "b": 20.999, "c": 3.777}, "sites": [["Ta", "4c", 0, 0.0662, 0.25], ["O", "4c", 0, 0.5731, 0.25], ["O", "4c", 0, 0.9685, 0.25], ["I", "4c", 0, 0.8257, 0.25]], "relaxed_in": "r²SCAN+rVV10", "starting_structure": "a calculated one from the Alexandria database"}}, "ground_state": {"method": "r²SCAN+rVV10", "program": "dft", "energy_above_hull_meV_per_atom": 0, "magnetic_order": "none"}, "notes_on_the_results": {"notes": ["Where the edges lie is less sure than the gap, since other valleys may come close.", "In HSE06, by the DFT code, at the same positions and without spin–orbit coupling, the layer's gap is 1.55 eV, indirect by 0.45 eV. The crystal's gap in HSE06 is 1.53 eV.", "In the DFT code's r²SCAN+rVV10, the layer's gap is 0.97 eV with spin–orbit coupling and 0.97 eV without.", "The remaining notes are on the crystal's structure and ground state.", "At its size, the gap in r²SCAN+rVV10 is typically 20 to 40% too narrow, by our tests, and can be under half the real one."]}, "run_times": {"this_property": ["r²SCAN+rVV10 single point, 6 runs (8 atoms): from 11 s (40 k-points, cell with vacuum) to 18 s (256 k-points) on 4 vCPUs, summing to 88 s.", "r²SCAN+rVV10 relaxation in a fixed cell, 3 runs (8 atoms, 64 k-points, cell with vacuum): from 6 s (4 steps) to 8 s (5 steps) on 16 vCPUs (AMD EPYC), summing to 21 s.", "r²SCAN+rVV10 single point with band energies, 2 runs (8 atoms, 64 k-points, bands at 112 k-points, cell with vacuum): 8 to 9 s each on 16 vCPUs (AMD EPYC).", "r²SCAN+rVV10 single point with band energies, 2 runs (8 atoms, 64 k-points, bands at 21 k-points, cell with vacuum): 12 to 19 s each on 4 vCPUs.", "HSE06 single point with band energies, 2 runs (8 atoms): 18 s (100 k-points, bands at 2 k-points) and 21 s (50 k-points, bands at 6 k-points) on 16 vCPUs.", "r²SCAN+rVV10+SOC single point with band energies (8 atoms, 40 k-points, bands at 15 k-points, cell with vacuum): 11 s on 16 vCPUs (AMD EPYC).", "Together these used 31 vCPU-minutes."]}}